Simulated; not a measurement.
{"material": "amorphous SiO₂/largely crystalline HfO₂ with an oxide layer of 75% Sr and 25% Li", "family": "dipole layers between amorphous silica and largely crystalline hafnia", "design": {"dopant": "Sr", "codopant": "Li", "share": 25}, "added_cations_1e14_per_cm2": {"Li": 1.81, "Sr": 5.44}, "method": "Learned potentials made this structure. NEP89 quenched the two films, and PET-MAD relaxed them, and then, with every mass set to 25 u, melted the middle of the stack at 5000 K, held it at 3200 K for 4.5 ps, cooled it to 1400 K in 9 ps and then to 100 K, and relaxed it. r²SCAN at 500 eV (PAW, Γ point, dipole correction) then relaxed it for up to 12 steps, towards 0.12 eV/Å. Atoms tagged 0 stayed where the potentials put them, and those tagged 2 moved as one body. The undoped stacks' and crystalline oxides' values were calculated beforehand in the DFT code, with the same PAW files. A threshold shift is the vacuum step of a blank, which is the same stack with a layer of HfO₂, less this stack's.", "check_against_measurements": "This method missed its check: for six elements, differences between mean shifts were 0.32 V off, where 0.25 was allowed and predicting no change gives 0.44. That supports a large change's direction, and not its size. The other quantities are unchecked. No measured shift was compared for Li. Measured with Sr alone, in other stacks: the most negative of five caps of unknown dose (Kirsch et al., Applied Physics Letters, 2008), whose shifts were 0.25 to 0.6 V in size (Sivasubramani et al., VLSI Symposium 2007).", "limits": "There is no silicon channel, gate metal or fixed charge, and the layer was put at the interface by hand. The potentials have no explicit long-range electrostatics. PET-MAD's energies favour large dipoles more than r²SCAN's do, so it probably exaggerates differences between layers. The slab's free faces can set its gap. The melt's height is fixed by an assumed volume for each oxide, which the added thickness mostly repeats.", "note": "This is one small glass. Its step scatters from glass to glass by 0.6 to 1.2 V, depending on the layer, so only the mean of many is a prediction. A state's shares are as the DFT code divides it among the atoms, and another division would give other shares.", "zero_of_the_shifts": "The blank only adds HfO₂ to HfO₂, which should shift nothing, yet its vacuum step lies 0.26 ± 0.05 V from that of the stack with no layer, for an unknown cause. So the zero of these shifts is unsure by about that much, and those from the blank were mostly more negative than the measured ones.", "threshold_shift_of_all_cells_V": {"mean": -1.219, "standard_error": 0.075, "cells": 128, "mean_from_the_stack_with_no_layer": -0.954}, "r2SCAN": {"vacuum_step_hafnia_less_silica_eV": 0.478, "slab_gap_eV": 3.302, "highest_filled_state_shares": {"Si": 0.0, "O": 0.94, "Hf": 0.04, "Li": 0.0, "Sr": 0.01}, "lowest_empty_state_shares": {"Si": 0.17, "O": 0.65, "Hf": 0.02, "Li": 0.02, "Sr": 0.14}, "threshold_shift_V": -1.951, "largest_force_left_eV_per_angstrom": 0.674, "dopants": {"Li": {"effective_coordination_number": 2.7, "oxygen_bond_angstrom": 1.97, "share_of_its_oxygens_on_Si": 0.67, "share_of_its_oxygens_on_Hf": 0.5}, "Sr": {"effective_coordination_number": 4.34, "oxygen_bond_angstrom": 2.508, "share_of_its_oxygens_on_Si": 0.52, "share_of_its_oxygens_on_Hf": 0.61}}, "Si_O_Si_bridges": 43, "oxygens_on_one_Si": 10, "O_O_bonds": 0}, "structure_from_the_learned_potentials": {"cell_angstrom": [10.5, 10.5, 29.0], "elements": "Si Si O O O O O Si O O Si O O O Si O O O Si O O Si Si O O O O Si O O O O Si O Si O Si O Si O O O O O Si O Si Si Si O O Si Si O O O O O O Si O O O O O Si O Si Si O Si O O O O Hf O Hf Hf Hf O O O O O O Hf Hf Hf O O O Hf Hf Hf O O O O O Hf O O O O Hf Hf O O Hf O Hf O O O Hf Hf O O O Hf Hf O O Hf O Hf Hf O Hf O Hf O O O O O O O O O O O O O O Li Sr Li Sr Sr Sr O Sr O O O O Sr", "tags": "000111010100000011001001000110110001111011011111100000000101101100010110222122122112112112122112112122221111222212121212121111222122111111112222111111111111111", "positions_angstrom": [[7.484, 8.54, 6.406], [7.099, 0.85, 6.395], [1.597, 6.34, 6.064], [6.009, 8.244, 11.633], [6.331, 1.405, 14.963], [8.368, 9.134, 11.475], [4.735, 9.194, 9.073], [1.904, 2.68, 12.233], [6.748, 2.186, 5.528], [9.928, 0.818, 11.377], [2.865, 2.581, 6.531], [6.34, 3.605, 7.639], [8.898, 7.745, 6.453], [1.711, 3.65, 6.094], [1.023, 4.974, 6.705], [5.766, 0.5, 7.294], [3.69, 3.363, 15.266], [6.086, 3.357, 12.099], [5.43, 6.338, 6.17], [4.28, 2.982, 5.891], [8.224, 2.392, 13.426], [6.027, 9.98, 8.545], [9.657, 0.68, 8.225], [8.364, 2.909, 10.936], [5.428, 6.012, 7.785], [2.886, 7.628, 8.021], [1.308, 4.886, 8.307], [3.081, 4.618, 14.418], [1.537, 6.508, 10.453], [9.919, 5.189, 6.514], [6.649, 10.426, 10.014], [1.843, 5.494, 15.059], [6.574, 5.019, 8.422], [10.076, 2.051, 9.019], [5.82, 3.424, 6.098], [4.048, 4.251, 10.299], [6.787, 9.623, 11.463], [1.798, 1.48, 13.275], [1.629, 7.893, 11.297], [6.456, 7.503, 5.74], [5.14, 2.226, 9.811], [9.835, 5.053, 10.164], [7.07, 8.876, 7.954], [2.676, 2.128, 10.84], [5.55, 3.58, 10.615], [6.498, 4.809, 10.012], [7.759, 3.519, 12.364], [7.533, 1.013, 13.999], [9.677, 9.816, 10.84], [3.097, 2.569, 8.13], [2.08, 8.963, 5.935], [1.762, 10.338, 6.765], [2.645, 7.499, 6.416], [8.332, 1.097, 7.415], [2.472, 10.2, 8.209], [7.482, 9.965, 5.594], [10.321, 6.966, 8.464], [2.711, 8.78, 10.47], [4.007, 6.961, 5.727], [0.501, 5.772, 9.418], [0.455, 3.085, 11.571], [2.395, 1.121, 6.01], [9.526, 9.934, 9.244], [4.094, 5.894, 14.098], [0.201, 0.15, 7.094], [9.241, 6.435, 7.343], [7.943, 5.784, 8.034], [9.851, 2.359, 10.638], [3.154, 8.936, 8.942], [0.24, 8.7, 11.303], [3.562, 2.75, 9.656], [5.884, 4.93, 5.442], [5.376, 3.958, 21.542], [5.378, 7.458, 21.535], [7.904, 0.465, 21.736], [2.304, 5.849, 18.14], [7.901, 7.463, 21.733], [4.12, 0.458, 23.119], [2.427, 8.866, 18.137], [9.369, 3.96, 23.131], [2.65, 7.455, 21.726], [0.796, 7.457, 17.925], [8.909, 0.23, 14.479], [0.129, 0.471, 21.537], [2.264, 7.584, 12.705], [3.732, 4.524, 18.339], [4.121, 3.956, 23.124], [5.473, 0.42, 19.314], [2.717, 7.626, 14.795], [5.409, 2.21, 23.499], [6.357, 3.653, 17.731], [0.125, 3.958, 21.548], [9.37, 7.461, 23.12], [10.14, 7.615, 19.537], [10.429, 3.901, 19.343], [2.97, 2.204, 23.554], [9.442, 0.881, 17.421], [8.973, 6.121, 19.06], [0.161, 9.213, 23.482], [9.333, 9.371, 19.398], [1.538, 9.209, 22.015], [0.127, 7.457, 21.537], [2.654, 0.461, 21.728], [2.971, 9.206, 23.54], [4.17, 8.925, 14.652], [0.023, 0.477, 19.274], [7.938, 2.094, 18.203], [6.216, 5.628, 19.829], [8.22, 5.716, 23.552], [9.373, 0.462, 23.122], [5.38, 0.468, 21.54], [1.534, 2.208, 22.028], [6.646, 2.209, 19.921], [5.409, 9.209, 23.486], [4.173, 1.971, 19.13], [6.786, 5.711, 22.024], [10.03, 9.888, 16.043], [7.901, 3.962, 21.745], [1.01, 4.34, 17.681], [2.971, 5.711, 23.55], [5.303, 7.579, 19.396], [6.788, 9.213, 22.023], [1.297, 10.457, 17.524], [6.58, 0.684, 17.76], [7.448, 5.456, 17.859], [4.268, 9.498, 18.514], [4.118, 7.456, 23.114], [1.533, 5.706, 22.027], [8.222, 9.212, 23.551], [5.177, 3.706, 19.412], [0.16, 5.713, 23.498], [6.785, 2.212, 22.029], [1.408, 9.249, 19.887], [1.241, 2.289, 19.683], [6.429, 9.171, 19.968], [3.005, 7.355, 16.78], [1.147, 5.652, 19.906], [7.811, 5.857, 16.026], [8.911, 3.869, 17.918], [9.264, 2.07, 19.709], [8.222, 2.211, 23.558], [5.409, 5.71, 23.491], [0.161, 2.208, 23.501], [2.65, 3.957, 21.742], [6.166, 7.103, 17.72], [1.007, 8.713, 15.187], [5.636, 3.066, 15.857], [2.528, 2.458, 17.467], [10.372, 1.129, 13.3], [10.122, 6.302, 15.908], [4.164, 0.715, 13.987], [8.296, 6.581, 11.063], [8.049, 5.017, 12.704], [6.543, 7.971, 15.624], [3.351, 7.202, 19.279], [2.639, 3.99, 12.884], [6.712, 0.167, 12.747], [8.868, 8.469, 16.308], [4.33, 6.499, 11.832]]}, "structure_after_r2SCAN": {"cell_angstrom": [10.5, 10.5, 29.0], "elements": "Si Si O O O O O Si O O Si O O O Si O O O Si O O Si Si O O O O Si O O O O Si O Si O Si O Si O O O O O Si O Si Si Si O O Si Si O O O O O O Si O O O O O Si O Si Si O Si O O O O Hf O Hf Hf Hf O O O O O O Hf Hf Hf O O O Hf Hf Hf O O O O O Hf O O O O Hf Hf O O Hf O Hf O O O Hf Hf O O O Hf Hf O O Hf O Hf Hf O Hf O Hf O O O O O O O O O O O O O O Li Sr Li Sr Sr Sr O Sr O O O O Sr", "tags": "000111010100000011001001000110110001111011011111100000000101101100010110222122122112112112122112112122221111222212121212121111222122111111112222111111111111111", "positions_angstrom": [[7.484, 8.54, 6.406], [7.099, 0.85, 6.395], [1.597, 6.34, 6.064], [5.916, 8.103, 11.572], [6.366, 0.933, 15.18], [8.272, 9.018, 11.424], [4.735, 9.194, 9.073], [1.904, 2.316, 12.083], [6.748, 2.186, 5.528], [9.834, 0.68, 11.361], [2.865, 2.581, 6.531], [6.34, 3.605, 7.639], [8.898, 7.745, 6.453], [1.711, 3.65, 6.094], [1.023, 4.974, 6.705], [5.766, 0.5, 7.294], [3.415, 2.864, 14.987], [6.069, 3.4, 12.106], [5.43, 6.338, 6.17], [4.28, 2.982, 5.891], [7.984, 2.241, 13.548], [6.027, 9.98, 8.545], [9.657, 0.68, 8.225], [8.348, 2.81, 11.019], [5.428, 6.012, 7.785], [2.886, 7.628, 8.021], [1.308, 4.886, 8.307], [2.679, 4.109, 14.251], [1.604, 6.47, 10.368], [9.919, 5.189, 6.514], [6.629, 10.383, 10.023], [1.228, 4.68, 14.7], [6.574, 5.019, 8.422], [10.076, 2.051, 9.019], [5.82, 3.424, 6.098], [4.025, 4.142, 10.302], [6.681, 9.495, 11.437], [1.776, 1.096, 13.101], [1.592, 7.843, 11.231], [6.456, 7.503, 5.74], [5.176, 2.158, 9.801], [9.817, 5.117, 10.23], [7.07, 8.876, 7.954], [2.65, 1.854, 10.665], [5.542, 3.524, 10.604], [6.49, 4.75, 10.003], [7.72, 3.37, 12.449], [7.421, 0.752, 13.972], [9.576, 9.696, 10.782], [3.097, 2.569, 8.13], [2.08, 8.963, 5.935], [1.762, 10.338, 6.765], [2.645, 7.499, 6.416], [8.332, 1.097, 7.415], [2.472, 10.2, 8.209], [7.482, 9.965, 5.594], [10.321, 6.966, 8.464], [2.654, 8.792, 10.456], [4.007, 6.961, 5.727], [0.487, 5.763, 9.418], [0.473, 2.899, 11.508], [2.395, 1.121, 6.01], [9.467, 9.903, 9.192], [3.59, 5.5, 14.135], [0.201, 0.15, 7.094], [9.241, 6.435, 7.343], [7.943, 5.784, 8.034], [9.815, 2.221, 10.659], [3.154, 8.936, 8.942], [0.153, 8.578, 11.216], [3.582, 2.64, 9.646], [5.884, 4.93, 5.442], [3.996, 2.813, 21.16], [3.998, 6.314, 21.153], [6.524, -0.68, 21.354], [1.051, 4.752, 17.75], [6.521, 6.318, 21.351], [2.74, -0.687, 22.737], [1.144, 7.78, 17.797], [7.989, 2.816, 22.749], [1.27, 6.31, 21.344], [-0.46, 6.327, 17.421], [8.821, -0.083, 14.203], [-1.251, -0.674, 21.156], [2.132, 7.461, 12.659], [2.442, 3.411, 18.027], [2.741, 2.811, 22.742], [4.191, -0.658, 18.964], [2.265, 7.09, 14.757], [4.03, 1.065, 23.117], [5.13, 2.679, 17.362], [-1.255, 2.813, 21.166], [7.99, 6.316, 22.738], [8.953, 6.424, 19.134], [9.073, 2.819, 18.935], [1.59, 1.059, 23.172], [8.079, -0.421, 16.989], [7.789, 4.82, 18.916], [-1.219, 8.068, 23.1], [7.993, 8.089, 18.847], [0.158, 8.064, 21.633], [-1.252, 6.312, 21.155], [1.274, -0.684, 21.346], [1.591, 8.061, 23.158], [3.702, 8.372, 14.896], [-1.412, -0.679, 18.94], [6.633, 1.001, 17.551], [4.904, 4.513, 19.478], [6.84, 4.571, 23.17], [7.993, -0.683, 22.74], [4.0, -0.677, 21.158], [0.154, 1.063, 21.646], [5.362, 1.066, 19.454], [4.029, 8.064, 23.104], [2.888, 0.865, 18.815], [5.406, 4.566, 21.642], [9.281, 9.024, 15.645], [6.521, 2.817, 21.363], [-0.261, 3.238, 17.291], [1.591, 4.566, 23.168], [3.957, 6.475, 19.056], [5.408, 8.068, 21.641], [0.023, 9.497, 17.377], [5.144, -0.435, 17.217], [6.272, 4.404, 17.63], [2.942, 8.431, 18.232], [2.738, 6.311, 22.732], [0.153, 4.561, 21.645], [6.842, 8.067, 23.169], [3.938, 2.612, 19.028], [-1.22, 4.568, 23.116], [5.406, 1.067, 21.648], [0.017, 8.036, 19.516], [-0.13, 1.153, 19.368], [5.116, 8.069, 19.573], [1.995, 6.351, 16.558], [-0.122, 4.544, 19.497], [6.711, 4.849, 15.83], [7.657, 2.748, 17.452], [7.897, 0.932, 19.155], [6.842, 1.066, 23.176], [4.029, 4.565, 23.109], [-1.218, 1.063, 23.119], [1.27, 2.812, 21.36], [5.034, 6.079, 17.485], [0.615, 8.266, 15.14], [5.227, 3.164, 15.41], [1.19, 1.32, 17.338], [10.475, 0.599, 13.27], [9.002, 5.139, 15.24], [3.901, 0.336, 14.61], [8.28, 6.514, 11.306], [8.182, 4.805, 12.868], [5.859, 7.817, 16.136], [1.994, 6.122, 18.962], [2.658, 3.63, 12.633], [6.557, 0.04, 12.708], [8.183, 7.555, 15.232], [4.205, 6.279, 11.99]]}, "run_times": ["melt and quench of 2 cells with the learned potential PET-MAD, 64 runs (159 atoms): 2,457 to 6,247 s each on 4 vCPUs (AMD EPYC, Intel Xeon).", "r²SCAN relaxation, 128 runs (159 atoms): 148 to 805 s each on 16 vCPUs (AMD EPYC, Intel Xeon).", "HSE06 single point, 4 runs (159 atoms): 485 to 818 s each on 16 vCPUs (AMD EPYC, Intel Xeon)."]}